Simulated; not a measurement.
{"formula": "Ca2NiGe2", "space_group": "C2/m", "property": "optical response and colour of a metal", "method": {"name": "r²SCAN", "program": "dft", "known_error": "In our tests on 21 metals, its reflectance near 633 nm missed the measured one by 4 percentage points in the median, but by 19 to 28 in copper, TiN and AuAl₂, and in an earlier test by 38 in VN."}, "notes": ["The spectrum is that of independent particles, without local fields or spin–orbit coupling. The free electrons' damping isn't calculated, but taken as 0.1 eV. The transitions between bands are smeared by 0.1 eV, and their lifetimes, which would smooth peaks and dips, are left out.", "A reflectance is a flat surface's at normal incidence, and the colour is that of its mirror reflection in daylight. They and ε are means over polarisations. The film is free-standing and has that mean ε, and the sunlight is AM1.5G. The sphere is far smaller than the wavelength, and a value for a range is a mean over photon energy.", "The lowest plasmon is taken as the first energy at which ε₁ rises through zero with an ε₂ under 2, or under 5 if that zero is sharp. The strongest peak of energy loss can lie far higher. Over 8 eV ε₁ often grazes zero, so the plasmon can be many eV wide, and another zero could have counted. Its energy hasn't been tested against measurement."], "values": {"unscreened_plasma_energy_of_free_electrons_eV": 3.23, "least_unscreened_plasma_energy_over_polarisations_eV": 2.27, "polarisation_of_plasmon_and_onset": "in the direction in which the crystal conducts best", "lowest_plasmon_eV": 14.36, "interband_onset_eV": null, "reflectance_percent": {"450 nm": 43, "550 nm": 48, "633 nm": 45, "650 nm": 45}, "permittivity_at_633_nm": {"ε1": 5.0, "ε2": 16}, "interband_ε2": {"0.5 eV": 23, "0.75 eV": 16, "1 eV": 15, "1.25 eV": 15, "1.5 eV": 12, "2 eV": 16, "3 eV": 9.3, "5 eV": 6.4}, "colour_CIELAB": {"L*": 74, "a*": -5, "b*": 3, "C*": 6}, "sunlight_absorbed_by_an_opaque_piece_percent": 52, "daylight_through_a_10_nm_film_percent": 28, "width_of_hyperbolic_range_eV": 0.0, "absorption_of_a_small_sphere_in_water_um2_per_um3": {"400 to 700 nm": 18, "700 to 1350 nm": 7.9}, "mean_interband_ε2_from_800_to_2500_nm": 15}, "structure": {"cell": {"a": 10.699, "b": 4.266, "c": 10.323, "beta": 118.71}, "sites": [["Ca", "4i", 0.0026, 0, 0.3316], ["Ca", "4i", 0.1874, 0, 0.1084], ["Ni", "4i", 0.2776, 0, 0.642], ["Ge", "4i", 0.3382, 0, 0.4384], ["Ge", "4i", 0.4919, 0, 0.1221]], "relaxed_in": "r²SCAN", "starting_structure": "a calculated one, made by putting other elements into a structure from the Materials Project or the Crystallography Open Database and relaxing it with the learned potential PET-OMat"}, "ground_state": {"method": "r²SCAN", "program": "dft", "energy_above_hull_meV_per_atom": 17, "magnetic_order": "none"}, "notes_on_the_results": {"notes": ["The free electrons' plasma energy is 3.23 eV (4.3 along b, 2.7 at 44° from a and 2.3 at 15° from c). The plasmon is given for light polarised in the direction in which the crystal conducts best. That polarisation's ε₁ first rises through zero at 1.54 eV, but with an ε₂ of 7.9 that is too damped to count as a plasmon. The lowest zero that is sharp, or has little loss, is the plasmon at 14.36 eV.", "Up to 8 eV, the mean ε₂ of the transitions between bands has a local peak of 16 at 2.0 eV. For light polarised in the direction in which the crystal conducts best, the ε₂ of the transitions between bands is already over 1 at 0.3 eV, the lowest energy that is looked at, so no onset is given. A clear window, in which it stays under 1 just above the plasmon, is looked for only where the plasmon lies under 5 eV.", "At 633 nm, by axis, ε is 0.96 + 19i at 57° from c, 4.0 + 9.3i along b and 10 + 20i at 29° from a. Depending on the polarisation, the reflectance runs from 35 to 53%, a contrast of 18 points.", "The absorption of a small sphere of it in water has no strong, clear peak between 0.5 and 5 eV, but rises to 71 μm² per μm³ by 5 eV. The sphere's plasmon needs ε₁ near −3.5 and a small ε₂.", "From 3.58 eV to 4.99 eV, ε₁ is negative for one polarisation and positive for another, and that is the widest of several such stretches. But to count as hyperbolic it has to be larger in size than ε₂ in both, and no such range is 0.05 eV wide. Within that stretch it comes nearest at 4.52 eV, where ε is −1.3 + 6.9i at 6° from c and 1.1 + 6.1i along b."]}, "run_times": {"this_property": ["r²SCAN single point with independent-particle optics (10 atoms, 300 k-points, 158 bands, k·p interpolation between the k-points): 59 s on 16 vCPUs (AMD EPYC)."]}}